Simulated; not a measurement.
{"formula": "La2NiIr3Sb4", "space_group": "P-4m2", "property": "Bader charges", "method": {"name": "r²SCAN, with Bader's analysis of the density", "program": "our DFT code", "known_error": "In our tests on over 100 crystals, our DFT code's and VASP's mean charges of an element differed by 0.01 e in the median, and by about 0.3 e at most, in perchlorates, where our DFT code's match a calculation with all the electrons."}, "notes": ["Sites are numbered by element in the order of the structure's list, and are given only where an element's atoms differ by 0.05 e or more.", "A Bader charge is not an oxidation state: in a salt it's usually smaller, and in an alloy it also counts how the atoms share the space.", "Our own script averages the atoms' charges, and gives any maximum of the density on a bond between two like atoms of a non-metal or metalloid to those atoms.", "Electrons between the atoms, as in an electride, count as an atom's unless the density has a maximum there.", "The values leave out spin–orbit coupling."], "values": {"mean_charges_e": {"La": 1.61, "Ni": -0.23, "Ir": -1.26, "Sb": 0.2}, "charges_of_unlike_sites_e": {"Ir1": -1.15, "Ir2": -1.32, "Sb1": 0.38, "Sb2": 0.38, "Sb3": 0.02}, "mean_basin_volumes_Å3": {"La": 22.2, "Ni": 15.7, "Ir": 24.0, "Sb": 21.2}}, "structure": {"cell": {"a": 4.593, "c": 10.29}, "sites": [["La", "2g", 0, 0.5, 0.2435], ["Ni", "1a", 0, 0, 0], ["Ir", "1b", 0.5, 0.5, 0], ["Ir", "2g", 0, 0.5, 0.6214], ["Sb", "1c", 0.5, 0.5, 0.5], ["Sb", "1d", 0, 0, 0.5], ["Sb", "2g", 0, 0.5, 0.8753]], "relaxed_in": "r²SCAN", "starting_structure": "a calculated one from the Alexandria database"}, "ground_state": {"method": "r²SCAN", "program": "our DFT code", "energy_above_hull_meV_per_atom": 26, "magnetic_order": "none"}, "run_times": {"this_property": ["Our DFT code, r²SCAN single point with Bader charges (10 atoms, 432 k-points): 57 s on 4 vCPUs (AMD EPYC)."]}}